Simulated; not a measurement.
{"formula": "Sr4CaFe2O6S2", "space_group": "P-4m2", "property": "relaxed structure and formation energy", "method": {"name": "r²SCAN", "program": "dft", "known_error": "On oxides and halides in our tests, it missed measured formation enthalpies by 0.07 eV per atom and volumes by 1% on average. Its competing phases and elements may have used any of our builds. Put on one zero, their energies agreed within 0.13 meV per atom in nine of ten, but about one magnetic run in fifty ended in another state."}, "notes": ["A learned potential took the relaxation's first steps, and DFT finished it. No distortion of lower symmetry was looked for, except any that an order of spins or orbitals brings, so the crystal may be unstable against one.", "The hull is built from a list of measured and predicted phases of these elements, in the same method. Most of those were relaxed by a learned potential and then loosely by DFT, which in a few left the potential's cell as it was.", "In our tests the cohesive energies of 22 transition metals missed by 0.4 eV per atom on average, and a compound carries its elements' errors in proportion.", "A label such as Sr1 counts that element's sites, in the structure's order.", "Our list of phases has no other structure of this formula, so none was compared.", "Its gap is called direct or indirect in the zone of the magnetic cell, which is twice as large as the crystal's primitive cell and folds its bands.", "r²SCAN can choose the wrong magnetic order, or give one to a crystal that really has none."], "caution": "Some of these results are doubtful; see the notes after them.", "structure": {"cell": {"a": 3.898, "c": 16.733}, "sites": [["Sr", "2g", 0, 0.5, 0.2047], ["Sr", "2g", 0, 0.5, 0.4173], ["Ca", "1a", 0, 0, 0], ["Fe", "2g", 0, 0.5, 0.6775], ["O", "2e", 0, 0, 0.3021], ["O", "2f", 0.5, 0.5, 0.3023], ["O", "2g", 0, 0.5, 0.5643], ["S", "2g", 0, 0.5, 0.8877]], "relaxed_in": "r²SCAN", "before_relaxation": {"source": "a calculated one from the Alexandria database", "space_group": "P-4m2", "cell": {"a": 3.963, "c": 16.754}, "sites": [["Sr", "2g", 0, 0.5, 0.2035], ["Sr", "2g", 0, 0.5, 0.4173], ["Ca", "1a", 0, 0, 0], ["Fe", "2g", 0, 0.5, 0.6792], ["O", "2e", 0, 0, 0.3006], ["O", "2f", 0.5, 0.5, 0.301], ["O", "2g", 0, 0.5, 0.5645], ["S", "2g", 0, 0.5, 0.8885]]}}, "values": {"formation_energy_eV_per_atom": -2.464, "energy_above_hull_meV_per_atom": 61, "cohesive_energy_eV_per_atom": 5.23, "band_gap_eV": 2.0, "gap_is_direct": false, "least_direct_gap_eV": 2.04, "density_g_per_cm3": 4.33, "volume_Å3_per_atom": 16.95, "magnetic_order": "antiferromagnetic", "kind_of_order_is_decided_in_this_method": true, "net_moment_μB_per_formula_unit": 0.0, "dimensions_of_bonding": 3, "is_polar": false, "nearest_neighbours_Å": {"Fe–O": 1.9, "Sr–O": 2.46, "Ca–S": 2.71}, "neighbours": {"Sr1": "4 O at 2.54 Å and 4 S at 3.16 Å", "Sr2": "9 O (1 at 2.46, 4 at 2.74 and 4 at 2.77 Å)", "Ca": "4 S at 2.71 Å [CaS₄ tetrahedron, angles 92 to 119°]", "Fe": "5 O (1 at 1.90 and 4 at 1.98 Å) [FeO₅ square pyramid]", "O1 and O2": "2 Fe at 1.98 Å (160° apart) and 4 Sr at 2.54 to 2.74 Å", "O3": "1 Fe at 1.90 Å and 5 Sr (1 at 2.46 and 4 at 2.77 Å)", "S": "2 Ca at 2.71 Å (92° apart) and 4 Sr at 3.16 Å"}, "shortest_distances_of_other_pairs_Å": {"Sr–Fe": 3.18, "Sr–Sr": 3.56, "Ca–Ca": 3.9, "Fe–Fe": 3.9, "Sr–Ca": 3.94}, "lowest_mixture_of_other_formulas": [{"formula": "Sr2CaFe2O6", "space_group": "I4/mmm", "share_of_atoms": 0.733, "formation_energy_eV_per_atom": -2.547, "structure_is_from": "our own calculations"}, {"formula": "SrS", "space_group": "Fm-3m", "share_of_atoms": 0.267, "formation_energy_eV_per_atom": -2.464, "structure_is_from": "the Materials Project"}], "energy_above_that_mixture_meV_per_atom": 61}, "notes_on_the_results": {"notes": ["Through its 4 O and 4 S, Sr1 shares faces with 5 Sr, edges with 2 Ca and 4 Fe, and corners with 8 Sr and 4 Ca. Through its 9 O, Sr2 shares faces with 5 Sr and 4 Fe, edges with 4 Sr, and corners with 8 Sr and 1 Fe. Through its 4 S, Ca shares edges with 4 Sr, and corners with 8 Sr and 4 Ca (Ca–S–Ca 92°). Through its 5 O, Fe shares faces with 4 Sr, edges with 4 Sr, and corners with 1 Sr and 4 Fe (Fe–O–Fe 160°).", "The formation energy is relative to fcc Sr (ferromagnetic in r²SCAN, unlike the real metal; the moments lower that metal by about 8 meV per Sr atom), fcc Ca, ferromagnetic bcc Fe, O₂ molecules and orthorhombic S₈.", "Without a U, the gap in r²SCAN of a compound with moments on an open d shell can be several times too narrow."]}, "run_times": {"relaxation_and_ground_state": ["The learned potential PET-OMat, first guess at the structure, which DFT may not use (15 atoms): 9 s on 4 vCPUs (AMD EPYC).", "r²SCAN single point, 4 runs (15 atoms): from 14 s (32 k-points, spin-polarised) to 35 s (200 k-points, spin-polarised, light settings) on 4 vCPUs (AMD EPYC), summing to 1.7 min.", "r²SCAN single point, 10 runs (spin-polarised): from 14 s (15 atoms, 256 k-points, light settings) to 48 s (60 atoms, 64 k-points, light settings) on 16 vCPUs (AMD EPYC), summing to 4.7 min.", "r²SCAN relaxation, 2 runs (spin-polarised, 5 steps): 19 s (30 atoms, 16 k-points) and 23 s (15 atoms, 196 k-points) on 16 vCPUs (AMD EPYC).", "r²SCAN single point with band energies, 2 runs (30 atoms, 100 k-points, spin-polarised): 49 s (bands at 19 k-points) and 63 s (bands at 39 k-points) on 16 vCPUs (AMD EPYC).", "Together these used 2.0 vCPU-hours."]}}